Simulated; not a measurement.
{"formula": "CuSbSe2", "space_group": "Pnma", "property": "spin–orbit splittings at the band edges", "method": {"name": "r²SCAN with spin–orbit coupling", "program": "dft", "known_error": "In our tests on 11 semiconductors with no atom heavier than tellurium, r²SCAN's split-off energies were typically 5% under the measured ones (in Carrier and Wei, arXiv:cond-mat/0403409), while its gaps are usually too narrow, and its spin splittings have had only one test against measurement (Sakano et al., arXiv:1205.3005)."}, "notes": ["The bands, and so the gap, were made self-consistent with spin–orbit coupling, with no atom moved.", "The crystal has an inversion, which with time reversal keeps every level twofold, so no band's spins are split.", "Coordinates of k are in the reciprocal axes of the conventional cell.", "The remaining notes are on the crystal's structure and ground state.", "r²SCAN+rVV10 puts Cu's and Ag's filled d levels too high, so such a compound's gap is typically 0.6 to 1.1 eV too narrow, and can close."], "values": {"r²SCAN_gap_without_the_coupling_eV": 0.72, "r²SCAN_gap_with_the_coupling_eV": 0.68, "valence_top_at": "near k = (0, 0.02, 0.5)", "conduction_bottom_at": "near k = (0.5, 0.45, 0.5)", "valence_spin_splitting_meV": 0, "valence_spin_splitting_coefficient_α_eV_Å": 0, "conduction_spin_splitting_meV": 0, "conduction_spin_splitting_coefficient_α_eV_Å": 0}, "measured": ["Measured: band gap 1.09 eV (approximate value).", "Measured: band gap 1.09 eV.", "Measured: optical gap 1.05 eV (orthorhombic, single crystal, solvothermally grown)."], "structure": {"cell": {"a": 6.347, "b": 3.969, "c": 14.923}, "sites": [["Cu", "4c", 0.2462, 0.25, 0.1716], ["Sb", "4c", 0.2749, 0.25, 0.9404], ["Se", "4c", 0.1213, 0.25, 0.3236], ["Se", "4c", 0.3756, 0.25, 0.5972]], "relaxed_in": "r²SCAN+rVV10", "starting_structure": "a calculated one from the Materials Project"}, "ground_state": {"method": "r²SCAN+rVV10", "program": "dft", "energy_above_hull_meV_per_atom": 0, "magnetic_order": "none"}, "notes_on_the_results": {"notes": ["Without the coupling, neither edge is a threefold level that lies clear of the other bands, so no split-off energy is given."]}, "run_times": {"this_property": ["r²SCAN single point, 2 runs (16 atoms): 11 s (24 k-points) and 31 s (112 k-points) on 4 vCPUs (AMD EPYC).", "r²SCAN single point with band energies, 3 runs (16 atoms, 72 k-points): from 9 s (bands at 32 k-points) to 17 s (bands at 95 k-points) on 16 vCPUs (AMD EPYC), summing to 36 s.", "r²SCAN single point with band energies (16 atoms, 72 k-points, bands at 6 k-points): 22 s on 4 vCPUs (AMD EPYC).", "r²SCAN+SOC single point with band energies (16 atoms, 48 k-points, with a search for the band edges over many further k-points): 26 s on 16 vCPUs (AMD EPYC).", "Together these used 21 vCPU-minutes."]}}